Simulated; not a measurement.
{"formula": "Mg2Sn", "space_group": "Fm-3m", "property": "relaxed structure and ground state", "method": {"name": "AM05", "program": "VASP 6.6.1", "in_general": "The crystal is relaxed with density functional theory in VASP, a plane-wave PAW code, using AM05, a GGA functional, with spin. DFT starts from a learned potential's guess (PET-MAD or PET-OMat) where that lies near the starting structure, and from the starting structure too where the guess goes far. A few collinear magnetic orders are tried wherever a moment survives, and the relaxation keeps the starting symmetry unless such an order lowers it. All this is at 0 K, for perfectly ordered crystals, without zero-point energy, spin–orbit coupling, a Hubbard U or long-range dispersion forces. VASP gives the energies, forces and stresses, and our own optimiser moves the atoms and the cell, with the stress corrected for the finite cutoff."}, "structure": {"cell": {"a": 6.756}, "sites": [["Mg", "8c", 0.25, 0.25, 0.25], ["Sn", "4a", 0, 0, 0]], "relaxed_in": "AM05", "starting_structure": "a measured one from the Crystallography Open Database", "before_relaxation": {"space_group": "Fm-3m", "cell": {"a": 6.759}, "sites": [["Mg", "8c", 0.25, 0.25, 0.25], ["Sn", "4a", 0, 0, 0]]}}, "values": {"volume_Å3_per_atom": 25.69, "density_g_per_cm3": 3.6, "formation_energy_eV_per_atom": -0.167, "band_gap_eV": 0.0, "magnetic_order": "none"}, "measured": ["Measured at an unlisted temperature: a = 6.759 Å (Brauer and Tiesler, Zeitschrift für anorganische und allgemeine Chemie 262, 319, 1950; COD 1537878). The relaxed volume is 0.1% smaller."], "notes_on_the_results": {"notes": ["Relaxed Mg₂Sn: space group Fm-3m, 3 atoms in the primitive cell, 25.69 Å³ per atom, 3.60 g/cm³", "Neighbours: Mg has 4 Sn at 2.93 Å and 6 Mg at 3.38 Å. Sn has 8 Mg at 2.93 Å [cube].", "Formation energy: −0.167 eV per atom, from hcp Mg (space group P6_3/mmc) and grey Sn (space group Fd-3m).", "Magnetism: no moments survive from a start with parallel spins.", "Band gap (AM05): none, as the valence and conduction bands overlap, by at least 0.13 eV. The density of states at the Fermi level, averaged over about 0.1 eV, is 0.07 per eV per atom."]}, "run_times": {"this_calculation": ["VASP, AM05 single point (3 atoms, 4×4×4 k-mesh, spin-polarised, light settings): 13 s on 16 vCPUs (Intel Xeon).", "The learned potential PET-OMat, finite-difference Hessian to precondition DFT's relaxation, 2 runs (3 atoms): 6 to 11 s each on 4 vCPUs (AMD EPYC).", "VASP, AM05 relaxation, 2 runs (3 atoms, 3 steps): 41 s (7×7×7 k-mesh) and 65 s (11×11×11 k-mesh) on 16 vCPUs (AMD EPYC).", "VASP, AM05 single point with band energies (3 atoms, 8×8×8 k-mesh, bands at 259 k-points): 46 s on 16 vCPUs (AMD EPYC).", "Together these used 45 vCPU-minutes."]}}